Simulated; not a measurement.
{"formula": "LaZnAsN", "space_group": "R3m", "property": "optical response and colour of a metal", "method": {"name": "r²SCAN", "program": "dft", "known_error": "In our tests on 21 metals, its reflectance near 633 nm missed the measured one by 4 percentage points in the median, but by 19 to 28 in copper, TiN and AuAl₂, and in an earlier test by 38 in VN."}, "notes": ["The spectrum is that of independent particles, without local fields or spin–orbit coupling. The free electrons' damping isn't calculated, but taken as 0.1 eV. The transitions between bands are smeared by 0.1 eV, and their lifetimes, which would smooth peaks and dips, are left out.", "A reflectance is a flat surface's at normal incidence, and the colour is that of its mirror reflection in daylight. They and ε are means over polarisations. The film is free-standing and has that mean ε, and the sunlight is AM1.5G. The sphere is far smaller than the wavelength, and a value for a range is a mean over photon energy. The dip is the lowest clear local minimum from 390 to 750 nm, and its place is only rough.", "r²SCAN misplaces the f levels of La, so the transitions from or to them are unreliable.", "The lowest plasmon is taken as the first energy at which ε₁ rises through zero with an ε₂ under 2, or under 5 if that zero is sharp. The strongest peak of energy loss can lie far higher."], "structure": {"cell": {"a": 3.982, "c": 18.141}, "sites": [["La", "3a", 0, 0, 0], ["Zn", "3a", 0, 0, 0.1945], ["As", "3a", 0, 0, 0.8026], ["N", "3a", 0, 0, 0.2999]], "relaxed_in": "r²SCAN", "starting_structure": "a calculated one from the Alexandria database"}, "values": {"unscreened_plasma_energy_of_free_electrons_eV": 3.27, "least_unscreened_plasma_energy_over_polarisations_eV": 2.63, "polarisation_of_plasmon_and_onset": "across c", "lowest_plasmon_eV": 2.36, "interband_onset_eV": null, "width_of_clear_window_above_plasmon_eV": 0.0, "reflectance_percent": {"450 nm": 14, "550 nm": 26, "633 nm": 44, "650 nm": 46}, "permittivity_at_633_nm": {"ε1": -1.0, "ε2": 3.6}, "dip_in_reflectance": {"wavelength_nm": 490, "reflectance_percent": 9}, "interband_ε2": {"0.5 eV": 26, "0.75 eV": 19, "1 eV": 7.6, "1.25 eV": 8.7, "1.5 eV": 11, "2 eV": 3.3, "3 eV": 0.14, "5 eV": 13}, "plasmonic_quality_−ε1/ε2_at_633_nm": 0.28, "colour_CIELAB": {"L*": 59, "a*": 18, "b*": 27, "C*": 32}, "sunlight_absorbed_by_an_opaque_piece_percent": 60, "daylight_through_a_10_nm_film_percent": 78, "width_of_hyperbolic_range_eV": 0.12, "absorption_of_a_small_sphere_in_water_um2_per_um3": {"400 to 700 nm": 17, "700 to 1350 nm": 9.7}, "mean_interband_ε2_from_800_to_2500_nm": 13}, "ground_state": {"method": "r²SCAN", "program": "dft", "energy_above_hull_meV_per_atom": 81, "magnetic_order": "none"}, "notes_on_the_results": {"notes": ["The free electrons' plasma energy is 3.27 eV (3.6 across c and 2.6 along c). The plasmon is given for light polarised across c, where the crystal conducts best. That polarisation's ε₁ first rises through zero at 1.22 eV, but with an ε₂ of 12 that is too damped to count as a plasmon. The lowest zero that is sharp, or has little loss, is the plasmon at 2.36 eV. By axis, the lowest plasmons are: 2.36 eV (a zero at 1.22 eV is too damped) across c and 1.04 eV along c.", "Up to 8 eV, the mean ε₂ of the transitions between bands has local peaks of 27 at 0.5 eV, 11 at 1.5 eV and 13 at 5.0 eV. For light polarised across c, the ε₂ of the transitions between bands is already over 1 at 0.3 eV, the lowest energy that is looked at, so no onset is given. But it falls under 1 higher up. Counting only energies below 5 eV, it stays there longest from 2.52 eV, and that stretch ends at 3.16 eV. It is over 1 at the plasmon, so no clear window, in which it would stay under 1, opens there.", "At 633 nm, by axis, ε is −4.1 + 4.2i across c and 5.1 + 2.6i along c. Depending on the polarisation, it reflects 57% across c and 18% along c, a contrast of 39 points.", "Between 0.5 and 5 eV, a small sphere of it in water absorbs with its most prominent peak at 2.07 eV, where its cross-section for each volume is 44 μm² per μm³ and ε is −2.6 + 3.2i for the polarisation that absorbs most. The sphere's plasmon needs ε₁ near −3.5 and a small ε₂.", "From 1.82 eV to 1.94 eV the crystal is hyperbolic: ε₁ is negative for one polarisation and positive for another, and in both larger in size than ε₂. The loss matters least at 1.88 eV, where ε is −5.6 + 5.2i across c and 4.8 + 2.6i along c. Its lower end is set by the negative ε₁, and just beyond it ε is −7.0 + 7.0i across c. Its upper end is set by the negative ε₁, and just beyond it ε is −4.2 + 4.3i across c."]}, "run_times": {"this_property": ["r²SCAN single point with independent-particle optics (4 atoms, 864 k-points, 59 bands, k·p interpolation between the k-points): 71 s on 4 vCPUs (AMD EPYC)."]}}